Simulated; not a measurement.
{"formula": "BaPd(IO3)4", "space_group": "P1", "property": "piezoelectric response", "method": {"name": "r²SCAN, from the Berry phases and stresses of strained cells, the Born charges and the vibrations at Γ, at 0 K", "program": "dft", "known_error": "In our tests of r²SCAN on three crystals like wurtzite, d₃₃ was 2 to 20% from the measured one, and a soft crystal's coefficients, or those whose electrons' and atoms' parts largely cancel, can be much further off."}, "notes": ["The coefficients are the independent ones of one domain, in Voigt's notation, with x along a and y in the plane of a and b. e is for a held strain, and d for a free crystal. Both change sign in the inverted crystal.", "The values leave out spin–orbit coupling.", "The remaining notes are on the crystal's structure and ground state.", "In our tests on compounds of Rh, Ir, Pd, Pt or Au with oxygen or a halogen, the gap in r²SCAN was typically 30 to 50% narrower than HSE06's, which may itself be too wide."], "structure": {"cell": {"a": 5.835, "b": 7.374, "c": 8.109, "alpha": 105.35, "beta": 94.36, "gamma": 112.66}, "sites": [["Ba", "1a", 0.0008, 0.0003, 0.0003], ["Pd", "1a", 0.2191, 0.9977, 0.4747], ["I", "1a", 0.3011, 0.6928, 0.6898], ["I", "1a", 0.3075, 0.6432, 0.1739], ["I", "1a", 0.6111, 0.3441, 0.848], ["I", "1a", 0.6823, 0.308, 0.3425], ["O", "1a", 0.0326, 0.3955, 0.0943], ["O", "1a", 0.0801, 0.7809, 0.5928], ["O", "1a", 0.111, 0.7894, 0.2356], ["O", "1a", 0.1692, 0.697, 0.8862], ["O", "1a", 0.2919, 0.2109, 0.7066], ["O", "1a", 0.3401, 0.2131, 0.3528], ["O", "1a", 0.424, 0.6436, 0.3865], ["O", "1a", 0.483, 0.3109, 0.0417], ["O", "1a", 0.5765, 0.9396, 0.774], ["O", "1a", 0.6306, 0.6018, 0.8781], ["O", "1a", 0.688, 0.0639, 0.2283], ["O", "1a", 0.8121, 0.3393, 0.5637]], "relaxed_in": "r²SCAN", "starting_structure": "a measured one from the Crystallography Open Database"}, "values": {"largest_longitudinal_e_C_per_m2": 1.92, "largest_longitudinal_d_pC_per_N": 49.5, "largest_shear_d_pC_per_N": 61.2, "size_of_hydrostatic_d_pC_per_N": 36.8, "largest_longitudinal_g_mV_m_per_N": 301, "largest_thickness_coupling_k2_percent": 47.6, "largest_shear_thickness_coupling_k2_percent": 19.6, "largest_clamped_film_e31f_C_per_m2": 0.67, "largest_harvesting_figure_GPa": 5.4, "e_C_per_m2": {"e11": -0.32, "e12": -0.44, "e13": -0.55, "e14": 0.07, "e15": 0.14, "e16": -0.01, "e21": -0.03, "e22": -0.07, "e23": -0.39, "e24": 0.27, "e25": 0.22, "e26": -0.31, "e31": 0.19, "e32": 0.21, "e33": 1.4, "e34": -0.45, "e35": -0.48, "e36": 0.02}, "d_pC_per_N": {"d11": -7.4, "d12": -6.1, "d13": -7.5, "d14": 4.0, "d15": 17.5, "d16": -3.4, "d21": 0.4, "d22": -2.2, "d23": -8.2, "d24": 10.8, "d25": 22.6, "d26": -26.6, "d31": 1.8, "d32": 2.6, "d33": 24.2, "d34": -18.3, "d35": -51.2, "d36": 7.9}}, "ground_state": {"method": "r²SCAN", "program": "dft", "energy_above_hull_meV_per_atom": 0, "magnetic_order": "none"}, "notes_on_the_results": {"notes": ["Elastic constants, with the atoms free and no field: C₁₁ = 32.7, C₁₂ = 7.3, C₁₃ = 12.6, C₂₂ = 60.9, C₂₃ = 7.9, C₃₃ = 67.5, C₄₄ = 25.6, C₅₅ = 12.0 and C₆₆ = 13.0 GPa, among others.", "The longitudinal e is largest in size along (x, y, z) = (−0.32, −0.32, 0.89), at +1.92 C/m². Of that, +0.03 comes from the electrons with the atoms held, and +1.89 from the atoms' shifts.", "A plate's most nearly longitudinal thickness vibration has a coupling k² of up to 47.6%, with the plate's normal along (x, y, z) = (−0.63, −0.34, 0.70). Along it, the static permittivity with the cell held is 8.9, and the stiffness against stretching is 37 GPa. A shear thickness vibration's k² is up to 19.6%, with the normal along (x, y, z) = (0.35, −0.48, 0.81). Its motion is along (x, y, z) = (0.99, 0.00, −0.14), with an e of 0.55 C/m² in size and a stiffness at zero field of 13.8 GPa. The static permittivity along that normal is 10.1.", "In a film that its substrate holds in the plane, the transverse coefficient e₃₁,f, which is the charge on its faces for a stretch in the plane, is up to 0.67 C/m² in size, with the film's normal along (x, y, z) = (0.78, 0.63, −0.06). With that normal, e₃₁,f is −0.67 C/m² for a stretch along (x, y, z) = (−0.11, 0.22, 0.97), against +0.06 for one across that. Of the −0.67, −0.18 comes from the electrons with the atoms held, and −0.49 from the atoms' shifts. The harvesting figure e₃₁,f²/ε is up to 5.4 GPa, with the normal along (x, y, z) = (0.86, 0.50, 0.00), where e₃₁,f is 0.66 C/m² in size and the film's relative permittivity is 9.2.", "In size, the largest longitudinal d is 49.5 pC/N, along (x, y, z) = (−0.49, −0.34, 0.80). The largest voltage coefficient g of a plate with electrodes on its faces, which is d over the free crystal's permittivity, both along its normal, is 301 mV m/N, along (x, y, z) = (−0.62, −0.31, 0.72). The largest shear coefficient of any cut is 61.2 pC/N in size, with the field along (x, y, z) = (0.13, −0.46, 0.88), and the shear in a plane that contains the field. The hydrostatic coefficient, which is the polarisation that an equal pressure on all sides gives, is 36.8 pC/N in size."]}, "run_times": {"this_property": ["r²SCAN DFPT Γ-point phonons, permittivity and Born charges with their ground state (18 atoms, 60 k-points, further k-points of its own for the field's response): 2.2 min on 16 vCPUs (Intel Xeon).", "r²SCAN single point with Berry-phase polarisation, 13 runs (18 atoms, 60 k-points): 7 to 43 s each on 16 vCPUs, summing to 2.9 min.", "Together these used 81 vCPU-minutes."]}}